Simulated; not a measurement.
{"series": "H beside C on the N site of GaN in a stack of Si₃N₄ on the polar faces of GaN, by its depth at interface 1, the Ga face, (0001), of GaN under Si₃N₄", "what_changes": "its depth, and with it the local bonds and strain, which differ from site to site", "about": "These values are gathered from the members' own records, and the series may have further members that aren't given here. A pair of members is compared in the methods that have both. The methods disagree on it if two put it in opposite orders, each by more than any stated margin, and it's otherwise too close to tell if one is within that margin. Signs are counted likewise. A percentage is null where the mean size is within the margin. Agreement between methods doesn't show that they're right.", "quantities": [{"quantity": "the binding energy against the free atoms or radicals, in eV, with the Fermi level at mid-gap in GaN", "methods_and_checks": ["Plane-wave PAW DFT, with waves that fade out about a cutoff of 510 eV and end at 561, the one k-point (¼, ¼, ¼) and 0.01 eV of Gaussian smearing. The meta-GGA r²SCAN and the screened hybrid HSE06 each relaxed all the atoms, at a fixed lattice. The learned potential PET-MAD proposed the forms. Each defect is in its lowest held charge, and a group such as OH is whole unless a note says otherwise. A layer's band edges are calculated apart, in the same functional on a k-mesh, and lined up by the potential at its inner atoms. They are the bulk material's, and lack a thin layer's confinement, though a monolayer's are those of the lone sheet. A crystal's have r²SCAN's shift from spin–orbit coupling, which nothing else has, and a glass's lie in the tails of its bands. Against 10 measured activation energies of H₂'s reaction with dangling bonds and of the H's loss, with zero-point terms, HSE06 was 0.35 eV off on average (16% of their size). That missed our marks, but beat predicting no change between like cases. The others' mean misses were: HISS 0.36 eV (17%), r²SCAN 0.39 eV (18%). At the Si and Ge of a channel, its barriers counted from H₂ in the gas were on average 0.33 eV too low (21%), and its energies to free an H atom 0.48 eV too high (18%). Some of the measured barriers count from H₂ dissolved in the oxide, which could move that first error by 0.1 eV (6%) either way. Those are all in Si, SiGe, SiC or SiO₂, and no other material's, passivant's or step's energy was checked. r²SCAN's anharmonic X–H stretches were on average 2.6% from 12 measured ones, some of them on free surfaces. That failed our check, as it did no better between like cases than predicting no change. Against 10 measured levels of dangling bonds at Si and SiC under SiO₂, HSE06 was 0.58 eV off on average (28% of the gap). That failed our check, as it did no better between like cases than predicting no change. On Si its +1/0 levels were on average 0.31 eV too low (28%), and its 0/−1 levels 0.13 eV too high (12%). On SiC those of a C adatom over a second-layer C, which may not be the measured centre, were 2.01 eV too high (62%). On the hollow site, which was tried afterwards, its +1/0 level was 0.43 eV too low (13%), and its 0/−1 level 0.92 eV too high (28%). Against 46 measured levels of main-group defects in bulk crystals, placed in the middle of such stacks' channels, HSE06 gave a value for 43, and was 0.13 eV off on average (7% of the gap). That missed our marks, but beat predicting no change between like cases. Against 24 measured levels of transition metals placed likewise, HSE06 was 0.18 eV off on average (13% of the gap). That passed our check. Against 9 measured levels in insulators, which are less surely assigned, HSE06 gave a value for 7, and was 0.54 eV off on average (8% of the insulator's calculated gap), mostly too low. That missed our marks, but beat predicting no change between like cases. Against 36 measured valence offsets at insulators, HSE06 was 0.73 eV off on average (36% of their size), mostly too low. That missed our marks, but beat predicting no change between like cases. HSE06's isotropic hyperfine couplings were a median of 22% from 9 measured ones. That missed our marks, but beat predicting no change between like cases. For Si₃N₄ on the polar faces of GaN, the HSE06 barrier for holes from amorphous Si₃N₄ into GaN, at its (0001) face, is 0.10 eV (23%) over the median of 4 laboratories' measurements, which span 1.6 eV. For Si₃N₄ on the polar faces of GaN, the HSE06 barrier for holes from GaN into amorphous Si₃N₄, at its (000-1) face, is 0.51 eV (11% of the latter layer's calculated gap) under the median of 2 laboratories' measurements. At the nitride's K centre (a dangling bond on Si with three N behind it), HSE06 had the neutral's spin on that Si, as measured, at 6 of 6 sites, and the measured negative U at 2 of 6 sites (with no value at 1). The mean of its two levels was 1.22 eV too low (27% of the gap). This is no independent check. "], "members": [{"member": "at a depth of 1.4 Å (N133, which was bonded to four Ga)", "note": "At mid-gap HSE06 has the charge −1 when bare, and 0 with the passivant.", "HSE06": 3.79, "HISS": 3.87, "r²SCAN": 3.66}, {"member": "at a depth of 3.9 Å (N104, which was bonded to four Ga)", "note": "At mid-gap HSE06 has the charge −1 when bare, and 0 with the passivant.", "HSE06": 2.65, "HISS": 2.64, "r²SCAN": 2.53}, {"member": "at a depth of 6.5 Å (N71, which was bonded to four Ga)", "note": "At mid-gap HSE06 has the charge −1 when bare, and 0 with the passivant.", "HSE06": 2.52, "HISS": 2.51, "r²SCAN": 2.41}], "agreement": {"margin": 0.05, "all methods": {"on_each_member's_sign": {"agree": 3, "disagree": 0}, "on_each_pair's_order": {"agree": 3, "disagree": 0}}, "HISS against HSE06": {"on_each_member's_sign": {"agree": 3, "disagree": 0}, "on_each_pair's_order": {"agree": 3, "disagree": 0}, "mean_difference": 0.02, "mean_absolute_difference_as_percent_of_the_mean_size": 1.1, "mean_absolute_difference_in_changes_between_members_as_percent_of_their_mean_size": 7.1}, "r²SCAN against HSE06": {"on_each_member's_sign": {"agree": 3, "disagree": 0}, "on_each_pair's_order": {"agree": 3, "disagree": 0}, "mean_difference": -0.12, "mean_absolute_difference_as_percent_of_the_mean_size": 4.0, "mean_absolute_difference_in_changes_between_members_as_percent_of_their_mean_size": 1.6}}}, {"quantity": "the energy that passivation takes up, in eV, with atoms exchanged with their elements and the Fermi level at mid-gap in GaN", "methods_and_checks": ["Plane-wave PAW DFT, with waves that fade out about a cutoff of 510 eV and end at 561, the one k-point (¼, ¼, ¼) and 0.01 eV of Gaussian smearing. The meta-GGA r²SCAN and the screened hybrid HSE06 each relaxed all the atoms, at a fixed lattice. The learned potential PET-MAD proposed the forms. Each defect is in its lowest held charge, and a group such as OH is whole unless a note says otherwise. A layer's band edges are calculated apart, in the same functional on a k-mesh, and lined up by the potential at its inner atoms. They are the bulk material's, and lack a thin layer's confinement, though a monolayer's are those of the lone sheet. A crystal's have r²SCAN's shift from spin–orbit coupling, which nothing else has, and a glass's lie in the tails of its bands. Against 10 measured activation energies of H₂'s reaction with dangling bonds and of the H's loss, with zero-point terms, HSE06 was 0.35 eV off on average (16% of their size). That missed our marks, but beat predicting no change between like cases. The others' mean misses were: HISS 0.36 eV (17%), r²SCAN 0.39 eV (18%). At the Si and Ge of a channel, its barriers counted from H₂ in the gas were on average 0.33 eV too low (21%), and its energies to free an H atom 0.48 eV too high (18%). Some of the measured barriers count from H₂ dissolved in the oxide, which could move that first error by 0.1 eV (6%) either way. Those are all in Si, SiGe, SiC or SiO₂, and no other material's, passivant's or step's energy was checked. r²SCAN's anharmonic X–H stretches were on average 2.6% from 12 measured ones, some of them on free surfaces. That failed our check, as it did no better between like cases than predicting no change. Against 10 measured levels of dangling bonds at Si and SiC under SiO₂, HSE06 was 0.58 eV off on average (28% of the gap). That failed our check, as it did no better between like cases than predicting no change. On Si its +1/0 levels were on average 0.31 eV too low (28%), and its 0/−1 levels 0.13 eV too high (12%). On SiC those of a C adatom over a second-layer C, which may not be the measured centre, were 2.01 eV too high (62%). On the hollow site, which was tried afterwards, its +1/0 level was 0.43 eV too low (13%), and its 0/−1 level 0.92 eV too high (28%). Against 46 measured levels of main-group defects in bulk crystals, placed in the middle of such stacks' channels, HSE06 gave a value for 43, and was 0.13 eV off on average (7% of the gap). That missed our marks, but beat predicting no change between like cases. Against 24 measured levels of transition metals placed likewise, HSE06 was 0.18 eV off on average (13% of the gap). That passed our check. Against 9 measured levels in insulators, which are less surely assigned, HSE06 gave a value for 7, and was 0.54 eV off on average (8% of the insulator's calculated gap), mostly too low. That missed our marks, but beat predicting no change between like cases. Against 36 measured valence offsets at insulators, HSE06 was 0.73 eV off on average (36% of their size), mostly too low. That missed our marks, but beat predicting no change between like cases. HSE06's isotropic hyperfine couplings were a median of 22% from 9 measured ones. That missed our marks, but beat predicting no change between like cases. For Si₃N₄ on the polar faces of GaN, the HSE06 barrier for holes from amorphous Si₃N₄ into GaN, at its (0001) face, is 0.10 eV (23%) over the median of 4 laboratories' measurements, which span 1.6 eV. For Si₃N₄ on the polar faces of GaN, the HSE06 barrier for holes from GaN into amorphous Si₃N₄, at its (000-1) face, is 0.51 eV (11% of the latter layer's calculated gap) under the median of 2 laboratories' measurements. At the nitride's K centre (a dangling bond on Si with three N behind it), HSE06 had the neutral's spin on that Si, as measured, at 6 of 6 sites, and the measured negative U at 2 of 6 sites (with no value at 1). The mean of its two levels was 1.22 eV too low (27% of the gap). This is no independent check. "], "members": [{"member": "at a depth of 1.4 Å (N133, which was bonded to four Ga)", "note": "At mid-gap HSE06 has the charge −1 when bare, and 0 with the passivant.", "HSE06": -1.53, "HISS": -1.61, "r²SCAN": -1.33}, {"member": "at a depth of 3.9 Å (N104, which was bonded to four Ga)", "note": "At mid-gap HSE06 has the charge −1 when bare, and 0 with the passivant.", "HSE06": -0.38, "HISS": -0.38, "r²SCAN": -0.2}, {"member": "at a depth of 6.5 Å (N71, which was bonded to four Ga)", "note": "At mid-gap HSE06 has the charge −1 when bare, and 0 with the passivant.", "HSE06": -0.26, "HISS": -0.25, "r²SCAN": -0.08}], "agreement": {"margin": 0.05, "all methods": {"on_each_member's_sign": {"agree": 3, "disagree": 0}, "on_each_pair's_order": {"agree": 3, "disagree": 0}}, "HISS against HSE06": {"on_each_member's_sign": {"agree": 3, "disagree": 0}, "on_each_pair's_order": {"agree": 3, "disagree": 0}, "mean_difference": -0.0233, "mean_absolute_difference_as_percent_of_the_mean_size": 4.1, "mean_absolute_difference_in_changes_between_members_as_percent_of_their_mean_size": 7.1}, "r²SCAN against HSE06": {"on_each_member's_sign": {"agree": 3, "disagree": 0}, "on_each_pair's_order": {"agree": 3, "disagree": 0}, "mean_difference": 0.187, "mean_absolute_difference_as_percent_of_the_mean_size": 25.8, "mean_absolute_difference_in_changes_between_members_as_percent_of_their_mean_size": 1.6}}}]}